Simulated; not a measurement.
{"formula": "GdCo2B2", "space_group": "I4/mmm", "property": "Mössbauer parameters", "of": {"nucleus": "155Gd"}, "method": {"name": "r²SCAN", "program": "dft", "known_error": "In our tests its isomer shifts missed 17 measured ones by 0.02 mm/s on average, of a range of 0.7."}, "notes": ["The parameters are for atoms at rest. Velocities are for the γ ray of 86.5 keV. The coupling is eQVzz, for the ground level's tabulated quadrupole moment Q of +1270 mb (Stone, IAEA, INDC(NDS)-0833, 2021).", "The isomer shift is against a source in SmPd₃, from the density at the nucleus by a straight line that is fitted to the measured shifts of 17 sites. Thirteen of those sites are in closely related silicides, and none is in an oxide. In our tests on three metals, Vzz was 0.4 to 1.6 times the measured one.", "Spin–orbit coupling is left out, which can move the gradients at and beside Gd. In our tests it moved some heavy elements' by next to nothing, and Bi's in Bi₂Se₃ by over half.", "The gradients are those of the magnetic state, whose order, uneven filling of the orbitals or slight distortion can give a site a gradient or an asymmetry that the structure's symmetry forbids.", "The remaining notes are on the crystal's structure and ground state.", "r²SCAN can choose the wrong magnetic order in a metal."], "caution": "The crystal's structure or ground state is in some doubt; see the notes after the results.", "values": {"sites": {"Gd": {"isomer_shift_mm_per_s": 0.4, "quadrupole_coupling_mm_per_s": -9.03, "Vzz_1e21_V_per_m2": -20.5, "asymmetry": 0, "Vzz_axis": "along c"}}}, "structure": {"cell": {"a": 3.54, "c": 9.572}, "sites": [["Gd", "2a", 0, 0, 0], ["Co", "4d", 0, 0.5, 0.25], ["B", "4e", 0, 0, 0.3421]], "relaxed_in": "r²SCAN", "starting_structure": "a calculated one from the Materials Project"}, "ground_state": {"method": "r²SCAN", "program": "dft", "energy_above_hull_meV_per_atom": 0, "magnetic_order": "ferromagnetic", "kind_of_order_is_decided_in_this_method": false}, "notes_on_the_results": {"notes": ["No hyperfine field is given, since in our tests at Eu and Gd its contact part was 3 to 8 times the whole measured field.", "The remaining notes are on the crystal's structure and ground state.", "Learned potentials relaxed some other structures of this formula and put them higher, and DFT didn't calculate them, so one may still be lower.", "The magnetic order is undecided, since the lowest states are too close to rank with confidence."]}, "run_times": {"this_property": ["r²SCAN single point with electric field gradients (5 atoms, 6,561 k-points, spin-polarised): 32 s on 16 vCPUs (AMD EPYC).", "r²SCAN single point with electric field gradients (5 atoms, 3,087 k-points, spin-polarised): 57 s on 4 vCPUs (AMD EPYC).", "Together these used 12 vCPU-minutes."]}}